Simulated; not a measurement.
{"formula": "AuV2O6", "space_group": "P-1", "property": "infrared spectrum", "method": {"name": "r²SCAN+U (U = 1 eV on V), from the harmonic vibrations at Γ and the Born charges, with those charges from Berry phases, and with the electronic permittivity in HSE06", "program": "dft", "known_error": "In our tests of r²SCAN on 200 measured infrared and Raman lines of 41 crystals, half of the frequencies were within 1.6% and nine in ten within 7%, soft ones worst, but no intensity was compared with a measurement; none of those tests was on a magnet."}, "notes": ["In our tests HSE06's electronic permittivity was 5% below the measured one in MnO, and 7 to 25% below PBEsol+U's in four oxides.", "By symmetry, the optical modes are 12Ag, seen in Raman spectra alone; and 12Au, seen in infrared spectra alone.", "Only a few kinds of bond are examined in naming a mode's motion, so it may also stretch others.", "The lines are at their harmonic, transverse frequencies. Stability away from Γ wasn't calculated. Intensities are areas, averaged over directions and for a mole of the formula as it's written. A relative one has the largest as 100, and is null where symmetry forbids the line. Only the main shares of the kinetic energy are given.", "The values leave out spin–orbit coupling.", "The remaining notes are on the crystal's structure and ground state.", "r²SCAN+U can choose the wrong magnetic order, or give one to a crystal that really has none."], "caution": "Some of these results are doubtful; see the notes after them.", "values": {"infrared_active_lines": 12, "strongest_line_cm-1": 481, "its_intensity_km_per_mol": 2959, "total_intensity_km_per_mol": 10683, "highest_polar_longitudinal_frequency_cm-1": 952, "lines": [{"frequency_cm-1": 96, "symmetry": "Ag", "relative_intensity": null, "raman_active": true, "kinetic_energy": "O 67%, V 33%"}, {"frequency_cm-1": 103, "symmetry": "Au", "relative_intensity": 0, "raman_active": false, "kinetic_energy": "Au 47%, V 38%"}, {"frequency_cm-1": 140, "symmetry": "Au", "relative_intensity": 0, "raman_active": false, "kinetic_energy": "O 49%, Au 30%, V 21%"}, {"frequency_cm-1": 171, "symmetry": "Ag", "relative_intensity": null, "raman_active": true, "kinetic_energy": "V 68%, O 32%"}, {"frequency_cm-1": 178, "symmetry": "Ag", "relative_intensity": null, "raman_active": true, "kinetic_energy": "O 94%"}, {"frequency_cm-1": 185, "symmetry": "Au", "relative_intensity": 4, "raman_active": false, "kinetic_energy": "O 41%, Au 39%, V 20%"}, {"frequency_cm-1": 229, "symmetry": "Ag", "relative_intensity": null, "raman_active": true, "kinetic_energy": "O 70%, V 30%"}, {"frequency_cm-1": 237, "symmetry": "Au", "relative_intensity": 12, "raman_active": false, "kinetic_energy": "O 71%, V 20%"}, {"frequency_cm-1": 261, "symmetry": "Ag", "relative_intensity": null, "raman_active": true, "kinetic_energy": "O 71%, V 29%"}, {"frequency_cm-1": 269, "symmetry": "Au", "relative_intensity": 7, "raman_active": false, "kinetic_energy": "O 90%"}, {"frequency_cm-1": 293, "symmetry": "Ag", "relative_intensity": null, "raman_active": true, "kinetic_energy": "O 76%, V 24%"}, {"frequency_cm-1": 342, "symmetry": "Au", "relative_intensity": 18, "raman_active": false, "kinetic_energy": "O 79%"}, {"frequency_cm-1": 354, "symmetry": "Ag", "relative_intensity": null, "raman_active": true, "kinetic_energy": "O 89%"}, {"frequency_cm-1": 387, "symmetry": "Au", "relative_intensity": 13, "raman_active": false, "kinetic_energy": "O 89%"}, {"frequency_cm-1": 427, "symmetry": "Ag", "relative_intensity": null, "raman_active": true, "kinetic_energy": "O 59%, V 41%"}, {"frequency_cm-1": 438, "symmetry": "Au", "relative_intensity": 7, "raman_active": false, "kinetic_energy": "O 80%"}, {"frequency_cm-1": 481, "symmetry": "Au", "relative_intensity": 100, "raman_active": false, "kinetic_energy": "O 89%", "motion": "stretches V–O"}, {"frequency_cm-1": 554, "symmetry": "Ag", "relative_intensity": null, "raman_active": true, "kinetic_energy": "O 100%", "motion": "stretches V–O"}, {"frequency_cm-1": 570, "symmetry": "Au", "relative_intensity": 54, "raman_active": false, "kinetic_energy": "O 69%, V 30%", "motion": "stretches V–O"}, {"frequency_cm-1": 732, "symmetry": "Ag", "relative_intensity": null, "raman_active": true, "kinetic_energy": "O 98%", "motion": "stretches V–O"}, {"frequency_cm-1": 811, "symmetry": "Ag", "relative_intensity": null, "raman_active": true, "kinetic_energy": "O 66%, V 34%", "motion": "stretches V–O"}, {"frequency_cm-1": 818, "symmetry": "Au", "relative_intensity": 82, "raman_active": false, "kinetic_energy": "O 72%, V 28%", "motion": "stretches V–O"}, {"frequency_cm-1": 850, "symmetry": "Au", "relative_intensity": 65, "raman_active": false, "kinetic_energy": "O 84%, V 15%", "motion": "stretches V–O"}, {"frequency_cm-1": 874, "symmetry": "Ag", "relative_intensity": null, "raman_active": true, "kinetic_energy": "O 79%, V 21%", "motion": "stretches V–O"}]}, "structure": {"cell": {"a": 3.641, "b": 5.15, "c": 6.761, "alpha": 79.6, "beta": 87.22, "gamma": 79.11}, "sites": [["Au", "1a", 0, 0, 0], ["V", "2i", 0.2207, 0.5481, 0.6759], ["O", "2i", 0.1342, 0.8537, 0.7367], ["O", "2i", 0.2632, 0.3219, 0.8875], ["O", "2i", 0.2635, 0.4851, 0.3954]], "relaxed_in": "r²SCAN+U (U = 1 eV on V)", "starting_structure": "a guess, made by putting other elements into another crystal's structure, and relaxing or resizing it with learned potentials"}, "ground_state": {"method": "r²SCAN+U", "program": "dft", "energy_above_hull_meV_per_atom": 51, "magnetic_order": "antiferromagnetic"}, "notes_on_the_results": {"notes": ["The second strongest line, at 818 cm⁻¹, is 82% as strong as the strongest, so a small error could make them change places.", "The Born charges, as means over directions and each element's atoms, are 1.83 for Au, 5.02 for V and −1.98 for O. A line's dipole needn't follow from the mean Born charges, since their principal values run from 0.93 to 2.81 for Au and from −4.90 to −0.25 for O.", "The remaining notes are on the crystal's structure and ground state.", "The crystal has moments on Au, which has no U, and in our tests on such compounds the gap in r²SCAN+U was typically a third of HSE06's."]}, "run_times": {"this_property": ["r²SCAN+U finite-difference Γ-point phonons with their ground state (18 atoms, 176 k-points, spin-polarised): 19 min on 16 vCPUs (Intel Xeon).", "r²SCAN+U single point with Berry-phase polarisation, 28 runs (18 atoms, 200 k-points, spin-polarised): 24 to 98 s each on 16 vCPUs, summing to 28 min.", "HSE06 single point (18 atoms, 36 k-points, spin-polarised): 52 s on 16 vCPUs (Intel Xeon).", "HSE06 DFPT permittivity and Born charges with their ground state (18 atoms, 36 k-points, further k-points of its own for the field's response, spin-polarised): 11 min on 32 vCPUs (Intel Xeon).", "Together these used 19 vCPU-hours."]}}